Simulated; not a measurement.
{"material": "amorphous Ge₃₇In₂₀Se₄₃", "nominal_atomic_percent": {"Ge": 37.0, "In": 20.0, "Se": 43.0}, "how_its_cells_were_made": "A learned potential (a NEP) cooled 6 melts of about 100 atoms (starting temperature 1200 K) at 0.7 K/ps, under 0.3 GPa, and another, PET-MAD, annealed them. VASP, in r²SCAN+rVV10 without spin, then relaxed each glass's atoms and volume at 0 K. The melts were cooled under a load, which was chosen to bring six trial glasses near their measured densities. So fast a quench leaves more disorder than a real glass has, and the composition may really crystallise or unmix.", "cell": "Number 6 of 6. One cell's values scatter about the glass's.", "atoms_in_the_cell": {"Ge": 37, "In": 20, "Se": 43}, "structure": {"method": "A learned potential's quench, last relaxed in r²SCAN+rVV10 by our DFT code.", "cubic_cell_side_angstrom": 13.729, "positions_angstrom": {"Ge": [[3.96, 3.5, 2.46], [11.86, 3.02, 2.8], [0.76, 12.1, 11.07], [5.32, 7.98, 12.76], [10.31, 8.15, 10.17], [4.65, 5.57, 12.28], [8.14, 0.54, 13.47], [6.07, 1.92, 13.42], [13.6, 0.01, 12.66], [2.7, 9.41, 4.45], [11.88, 2.85, 9.84], [7.36, 10.95, 9.77], [5.41, 11.31, 1.5], [5.21, 1.44, 2.0], [4.64, 0.93, 11.49], [2.54, 3.22, 9.15], [1.33, 11.24, 7.64], [6.81, 4.24, 12.74], [6.61, 8.77, 10.77], [11.17, 0.59, 2.39], [5.02, 5.78, 9.67], [0.15, 3.1, 8.38], [11.69, 1.18, 11.66], [7.31, 1.46, 3.36], [1.61, 13.46, 1.83], [4.28, 9.18, 0.94], [12.89, 13.01, 1.13], [7.98, 12.94, 11.3], [8.72, 9.85, 4.13], [7.85, 11.21, 2.18], [4.0, 13.06, 2.55], [3.83, 13.12, 5.01], [9.3, 10.84, 8.1], [9.94, 4.58, 2.08], [12.9, 6.72, 9.42], [8.38, 3.69, 3.73], [8.79, 13.54, 2.03]], "In": [[0.86, 8.4, 12.59], [9.95, 5.33, 6.96], [3.45, 9.45, 8.52], [7.71, 7.38, 3.53], [2.33, 1.48, 5.59], [3.06, 11.44, 12.16], [2.52, 6.18, 4.88], [12.79, 5.37, 12.71], [11.52, 12.62, 8.05], [11.19, 10.59, 3.4], [5.63, 3.0, 6.83], [10.01, 0.6, 6.28], [5.67, 11.56, 6.11], [1.39, 3.95, 1.9], [8.16, 3.23, 10.63], [12.21, 7.85, 6.06], [7.42, 7.66, 0.69], [13.14, 7.14, 2.37], [3.76, 7.17, 2.54], [10.69, 10.34, 11.99]], "Se": [[5.68, 7.92, 8.61], [8.33, 11.58, 5.88], [12.81, 10.46, 7.3], [10.51, 6.59, 3.24], [3.75, 3.68, 4.96], [1.7, 6.54, 0.89], [5.19, 11.64, 8.74], [11.2, 5.03, 10.64], [12.1, 7.67, 13.66], [3.13, 5.36, 8.23], [8.28, 7.07, 10.95], [5.23, 9.42, 4.71], [6.9, 0.91, 9.98], [13.16, 3.24, 0.29], [0.2, 5.14, 4.02], [10.34, 2.98, 5.05], [3.11, 8.99, 11.05], [13.34, 5.23, 7.5], [7.36, 5.3, 5.19], [8.54, 10.08, 0.14], [9.55, 8.5, 7.78], [2.05, 10.19, 0.61], [3.28, 3.14, 11.36], [2.03, 0.82, 13.43], [2.03, 8.19, 6.59], [1.82, 11.75, 5.2], [0.57, 13.28, 8.99], [9.87, 2.61, 8.59], [9.91, 2.14, 12.96], [11.72, 13.05, 4.38], [13.44, 9.27, 3.8], [10.56, 12.96, 10.71], [3.75, 1.5, 8.02], [6.83, 4.54, 8.54], [7.08, 0.99, 5.79], [0.97, 6.09, 11.08], [13.62, 1.69, 6.52], [5.47, 5.23, 1.89], [11.92, 10.9, 0.8], [13.27, 10.06, 10.92], [5.46, 12.05, 12.87], [8.88, 5.41, 0.03], [0.92, 1.54, 3.25]]}}, "density": {"method": "The volume that VASP's r²SCAN+rVV10 gave after the learned potential's quench.", "known_error": "It was about 4% under the measured density in 32 chalcogenide glasses and films.", "g_per_cm3": 5.38}, "thermal_conductivity": {"method": "Calculated by the harmonic theory of Allen and Feldman, in r²SCAN+rVV10 without spin, by our plane-wave PAW DFT code. That relaxed the cell's atoms again at its volume, to 0.003 eV/Å, and found its force constants by perturbation theory, at 300 eV and Γ. They were interpolated to 4×4×4 wavevectors, with the long-ranged forces of the Born charges. A mode's diffusivity sums its couplings to the others by the heat flux, and we gave that sum's delta function a Gaussian's standard deviation of 0.42 meV, which is four spacings of the lower half of the modes. The modes have Bose–Einstein statistics, and the structure is frozen at every temperature. Anharmonicity, the long free paths of sound waves, any electrons' heat and a film's interfaces are left out.", "known_error": "It usually reads low, and it failed its check on changes. For about 35 chalcogenide glasses and films at room temperature, it gave a median of about 0.75 of the measured value, and 0.6 to 1.15 for eight in ten. Most bulk selenides read about 0.7, as did Ge₂Sb₂Te₅, the best-measured film, while one laboratory's films and two Te-rich glasses mostly read high. It followed the changes among bulk Ge–Ga–Se glasses, but among like tellurides it did worse than assuming none. Other temperatures are unchecked, and many such glasses soften or crystallise below 600 K.", "at_300_k_w_per_m_k": 0.238, "along_x_y_and_z_at_300_k_w_per_m_k": [0.241, 0.234, 0.239], "by_temperature_w_per_m_k": {"100 K": 0.208, "150 K": 0.225, "200 K": 0.233, "250 K": 0.236, "300 K": 0.238, "400 K": 0.24, "500 K": 0.241, "600 K": 0.242}, "notes_on_the_results": {"cautions": ["It had an imaginary mode of 12.2 cm⁻¹ at Γ, and was pushed along that and relaxed again."]}}, "dielectric_response": {"method": "Perturbation theory in r²SCAN+rVV10 by our DFT code, on one shifted k-point, with the ions' part from the harmonic modes at Γ. One soft mode can dominate that part in a cell.", "known_error": "These weren't checked against measurements, and defect levels in a quenched cell's gap can inflate them. In 99 chalcogenide cells the electronic constant was a median 6% above that of a method in VASP, and the static one 9%. In this cell, the program warned that the k-points may be too few for this response.", "electronic_dielectric_constant": 20.8, "static_dielectric_constant": 38.8, "mean_born_charges_e": {"Ge": 1.21, "In": 3.05, "Se": -2.46}}, "run_times": ["r²SCAN+rVV10 relaxation, perturbation theory with a field and Allen–Feldman sums in our DFT code (100 atoms): 1,858 s on 16 vCPUs (AMD EPYC)."]}